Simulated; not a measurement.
{"formula": "C6H9BBr3P", "space_group": "P2_1/c", "property": "electric field gradients and quadrupole couplings", "method": {"name": "r²SCAN+rVV10", "program": "dft", "known_error": "In our tests on 74 crystals, 83 quadrupole couplings of various elements lay typically 10% from the measured ones, and within 25% four times in five, though small ones can be far off."}, "notes": ["The gradients are for atoms at rest. Vzz is the tensor's principal value of largest size. A coupling is the size of eQVzz/h, for the isotope's tabulated quadrupole moment Q (Stone, IAEA, INDC(NDS)-0833, 2021). A site's number counts its element's sites in the structure's order.", "Our tests had no ²H. Where water or a CH₃, NH₃ or NH₄ group turns, a measured coupling is an average, and can be far smaller.", "The remaining notes are on the crystal's structure and ground state.", "In a crystal of molecules, the gap in r²SCAN+rVV10 was typically 35 to 45% narrower than by G₀W₀ in our tests."], "caution": "Some of these results are doubtful; see the notes after them.", "values": {"sites": {"C1": {"Vzz_1e21_V_per_m2": 4.22, "asymmetry": 0.14}, "C2": {"Vzz_1e21_V_per_m2": -2.18, "asymmetry": 0.85}, "C3": {"Vzz_1e21_V_per_m2": -2.21, "asymmetry": 0.9}, "C4": {"Vzz_1e21_V_per_m2": 4.38, "asymmetry": 0.12}, "C5": {"Vzz_1e21_V_per_m2": -2.12, "asymmetry": 0.81}, "C6": {"Vzz_1e21_V_per_m2": 4.27, "asymmetry": 0.12}, "H1": {"Vzz_1e21_V_per_m2": 2.81, "asymmetry": 0.06, "isotope": "2H", "quadrupole_coupling_size_MHz": 0.194, "highest_NQR_line_MHz": 0.149}, "H2": {"Vzz_1e21_V_per_m2": 2.85, "asymmetry": 0.03, "isotope": "2H", "quadrupole_coupling_size_MHz": 0.197, "highest_NQR_line_MHz": 0.149}, "H3": {"Vzz_1e21_V_per_m2": 2.9, "asymmetry": 0.03, "isotope": "2H", "quadrupole_coupling_size_MHz": 0.2, "highest_NQR_line_MHz": 0.151}, "H4": {"Vzz_1e21_V_per_m2": 2.8, "asymmetry": 0.05, "isotope": "2H", "quadrupole_coupling_size_MHz": 0.193, "highest_NQR_line_MHz": 0.148}, "H5": {"Vzz_1e21_V_per_m2": 2.84, "asymmetry": 0.04, "isotope": "2H", "quadrupole_coupling_size_MHz": 0.196, "highest_NQR_line_MHz": 0.149}, "H6": {"Vzz_1e21_V_per_m2": 2.84, "asymmetry": 0.02, "isotope": "2H", "quadrupole_coupling_size_MHz": 0.196, "highest_NQR_line_MHz": 0.148}, "H7": {"Vzz_1e21_V_per_m2": 2.8, "asymmetry": 0.02, "isotope": "2H", "quadrupole_coupling_size_MHz": 0.194, "highest_NQR_line_MHz": 0.146}, "H8": {"Vzz_1e21_V_per_m2": 2.82, "asymmetry": 0.05, "isotope": "2H", "quadrupole_coupling_size_MHz": 0.195, "highest_NQR_line_MHz": 0.148}, "H9": {"Vzz_1e21_V_per_m2": 2.85, "asymmetry": 0.02, "isotope": "2H", "quadrupole_coupling_size_MHz": 0.197, "highest_NQR_line_MHz": 0.149}, "B": {"Vzz_1e21_V_per_m2": -0.9, "asymmetry": 0.04, "isotope": "11B", "quadrupole_coupling_size_MHz": 0.885, "highest_NQR_line_MHz": 0.443}, "P": {"Vzz_1e21_V_per_m2": -4.66, "asymmetry": 0.01}, "Br1": {"Vzz_1e21_V_per_m2": 47.9, "asymmetry": 0.07, "Vzz_axis": "towards a neighbouring B", "isotope": "79Br", "quadrupole_coupling_size_MHz": 357, "highest_NQR_line_MHz": 179}, "Br2": {"Vzz_1e21_V_per_m2": 47.5, "asymmetry": 0.05, "Vzz_axis": "towards a neighbouring B", "isotope": "79Br", "quadrupole_coupling_size_MHz": 355, "highest_NQR_line_MHz": 177}, "Br3": {"Vzz_1e21_V_per_m2": 47.3, "asymmetry": 0.06, "Vzz_axis": "towards a neighbouring B", "isotope": "79Br", "quadrupole_coupling_size_MHz": 353, "highest_NQR_line_MHz": 177}}}, "structure": {"cell": {"a": 6.698, "b": 11.14, "c": 15.69, "beta": 111.39}, "sites": [["C", "4e", 0.0079, 0.2144, 0.1278], ["C", "4e", 0.0362, 0.2284, 0.5587], ["C", "4e", 0.3855, 0.1083, 0.0725], ["C", "4e", 0.4492, 0.0735, 0.6568], ["C", "4e", 0.4557, 0.1335, 0.5846], ["C", "4e", 0.456, 0.5961, 0.3467], ["H", "4e", 0.0781, 0.6627, 0.9826], ["H", "4e", 0.1216, 0.1489, 0.1694], ["H", "4e", 0.1311, 0.7322, 0.3545], ["H", "4e", 0.3189, 0.0314, 0.0286], ["H", "4e", 0.3288, 0.0922, 0.686], ["H", "4e", 0.3873, 0.5084, 0.3236], ["H", "4e", 0.3897, 0.6717, 0.3017], ["H", "4e", 0.4241, 0.614, 0.945], ["H", "4e", 0.435, 0.5034, 0.8118], ["B", "4e", 0.1932, 0.2394, 0.3978], ["P", "4e", 0.2681, 0.2493, 0.5296], ["Br", "4e", 0.0176, 0.6285, 0.66], ["Br", "4e", 0.0616, 0.0758, 0.3596], ["Br", "4e", 0.4683, 0.2409, 0.8741]], "relaxed_in": "r²SCAN+rVV10", "starting_structure": "a measured one from the Crystallography Open Database"}, "ground_state": {"method": "r²SCAN+rVV10", "program": "dft", "energy_above_hull_meV_per_atom": 176, "magnetic_order": "none"}, "notes_on_the_results": {"notes": ["By Löwdin's projections, Br1's p orbital along the axis of Vzz holds 1.42 electrons, and the two across it 1.92 each on average; Br2's p orbital along the axis of Vzz holds 1.42 electrons, and the two across it 1.92 each on average; Br3's p orbital along the axis of Vzz holds 1.42 electrons, and the two across it 1.92 each on average. These counts move charge from anions to cations, so they compare only between sites with like neighbours, and to about 0.03 electron. In our tests such counts followed large changes of a gradient, but not always those of about 10%.", "Where the asymmetry is near 1, Vzz's sign and axis say little."]}, "run_times": {"this_property": ["r²SCAN+rVV10 single point with electric field gradients (80 atoms, 40 k-points): 28 s on 16 vCPUs (AMD EPYC).", "r²SCAN+rVV10 single point (80 atoms, 40 k-points): 41 s on 16 vCPUs (AMD EPYC).", "Together these used 18 vCPU-minutes."]}}